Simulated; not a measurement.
{"formula": "Sc2TiNi4Ge4", "space_group": "Immm", "property": "orbital make-up of the electronic states", "method": {"name": "r²SCAN, with Löwdin's projections of the states", "program": "our DFT code", "known_error": "In our tests on 61 crystals, our DFT code and VASP agreed within 0.05 eV on a centre and 1 point on a share nine times in ten, but another choice of orbitals often changes a share by 10 to 60% of itself, and typically moves a centre by 0.1 eV, or by 0.3 for an early metal's d and 0.7 for a metal's p."}, "notes": ["Our DFT code projects the states on free atoms' orbitals, made orthogonal by Löwdin's method, and our own script averages over energy, so counts and shares are approximate.", "A shell's centre is the mean energy of the middle 80% of its filled states, over all its element's atoms, and its marks are the means around their 10% and 90% points. Its count includes its share of the bonds, so a formally empty shell has one too.", "Energies are from the Fermi level, and states are counted down to −12 eV, or −17 for Sc 3d, Ti 3d, Ge 4s and Ge 4p. A shell may have gaps between its marks, so its centre is a mean and needn't be a level. Weight in a distant band can pull a mark far out, and the centre too.", "Densities of states are of both spins, and are converged to about 5%, except beside narrow peaks and in dips. Those at the Fermi level are averaged over about 0.1 eV, so beside a steep edge they take in its tail.", "The rest of the states lies in shells that aren't named, such as most elements' outer s, or in no orbital, as between the atoms. Most metals' empty p shells aren't projected on, so their neighbours' counts and shares take in part of that weight.", "The d shell of Sc is wide enough to take in part of the neighbours' states, so its weight in the filled states and at the Fermi level can be too high."], "caution": "The crystal's structure or ground state is in some doubt; see the notes after the results.", "structure": {"cell": {"a": 3.864, "b": 6.478, "c": 12.766}, "sites": [["Sc", "4i", 0, 0, 0.373], ["Ti", "2b", 0, 0.5, 0.5], ["Ni", "8l", 0, 0.198, 0.1787], ["Ge", "4g", 0, 0.2912, 0], ["Ge", "4j", 0.5, 0, 0.2132]], "relaxed_in": "r²SCAN", "starting_structure": "a calculated one from the Open Quantum Materials Database"}, "values": {"filled_shells": {"Sc 3d": {"electrons_per_atom": 1.9, "centre_eV": -2.27, "lower_mark_eV": -7.0, "upper_mark_eV": -0.3}, "Ti 3d": {"electrons_per_atom": 2.9, "centre_eV": -1.72, "lower_mark_eV": -5.0, "upper_mark_eV": -0.2}, "Ni 3d": {"electrons_per_atom": 8.9, "centre_eV": -2.12, "lower_mark_eV": -3.7, "upper_mark_eV": -0.9}, "Ge 4s": {"electrons_per_atom": 1.4, "centre_eV": -9.29, "lower_mark_eV": -10.7, "upper_mark_eV": -5.3}, "Ge 4p": {"electrons_per_atom": 3.3, "centre_eV": -3.42, "lower_mark_eV": -5.9, "upper_mark_eV": -0.8}}, "states_at_the_fermi_level_per_eV_per_atom": 0.59, "mean_states_per_eV_per_atom_in_ranges_from_the_fermi_level": {"−1.5 to 0 eV": 0.9, "−0.3 to 0 eV": 0.64, "0 to 0.3 eV": 0.43, "0 to 1.5 eV": 0.51}, "shares_at_the_fermi_level_percent": {"Ni 3d": 38, "Ti 3d": 20, "Ge 4p": 18, "Sc 3d": 18, "Ge 4s": 1, "the rest": 5}, "states_at_the_fermi_level_per_eV_per_atom_of_its_element": {"Sc 3d": 0.58, "Ti 3d": 1.29, "Ni 3d": 0.62, "Ge 4s": 0.015, "Ge 4p": 0.29}}, "ground_state": {"method": "r²SCAN", "program": "our DFT code", "energy_above_hull_meV_per_atom": 48, "magnetic_order": "ferromagnetic", "kind_of_order_is_decided_in_this_method": false}, "notes_on_the_results": {"notes": ["Within 1.5 eV of the Fermi level the density of states, per eV and atom and averaged over about 0.1 eV, is highest (1.86) at the lower end of that range. Within 1.5 eV of the Fermi level it is lowest (0.32) at +0.30 eV.", "The remaining notes are on the crystal's structure and ground state.", "The magnetic order is undecided, since the lowest states are too close to rank with confidence. DFT often gives a metal weak moments that the real one lacks, so this one's may not be real."]}, "run_times": {"this_property": ["Our DFT code, r²SCAN single point with density of states (11 atoms, 10×10×10 k-mesh, 18×18×18 k-mesh for the density of states, spin-polarised): 3.1 min on 16 vCPUs (AMD EPYC)."]}}